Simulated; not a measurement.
{"formula": "C26H34Ag2N10O6", "space_group": "P-1", "property": "band gap", "method": {"name": "HSE06, without phonons or spin–orbit coupling, but for the values that name the coupling", "program": "dft", "known_error": "In our tests on crystals other than halides to which it gave 4 to 6 eV, HSE06 missed 14 measured band gaps by 0.4 eV on average, nearly always too narrow, and 28 edges of absorption by as much, either way."}, "notes": ["HSE06's band edges were sought on its k-mesh, at points where the ground state's bands lie at or near their edges, and where its own levels pointed to a narrower gap. So a place that symmetry doesn't fix is usually taken from those bands, and is only rough.", "Coordinates of k are in the reciprocal axes of the conventional cell."], "values": {"band_gap_eV": 4.01, "gap_type": "indirect, but nearly direct", "valence_top_at": "near k = (0.33, 0.33, −0.17)", "conduction_bottom_at": "zone-boundary point k = (0.5, 0, 0)", "least_direct_gap_eV": 4.03, "least_direct_gap_at": "zone-boundary point k = (0.5, 0.5, 0)", "band_gap_with_spin_orbit_eV": 3.98}, "structure": {"cell": {"a": 8.875, "b": 9.365, "c": 9.574, "alpha": 72.39, "beta": 68.6, "gamma": 74.96}, "sites": [["Ag", "2i", 0.1777, 0.4921, 0.4459], ["C", "2i", 0.0188, 0.5806, 0.8064], ["C", "2i", 0.0319, 0.1875, 0.5268], ["C", "2i", 0.0577, 0.5371, 0.1831], ["C", "2i", 0.0714, 0.0271, 0.5042], ["C", "2i", 0.0779, 0.286, 0.1525], ["C", "2i", 0.1999, 0.5631, 0.7533], ["C", "2i", 0.2036, 0.0555, 0.8637], ["C", "2i", 0.2282, 0.5206, 0.1324], ["C", "2i", 0.2479, 0.2704, 0.1012], ["C", "2i", 0.2756, 0.9287, 0.9745], ["C", "2i", 0.3236, 0.3874, 0.0908], ["C", "2i", 0.4306, 0.6622, 0.6804], ["C", "2i", 0.4477, 0.4136, 0.688], ["O", "2i", 0.1128, 0.743, 0.4466], ["O", "2i", 0.1529, 0.2432, 0.5172], ["O", "2i", 0.3208, 0.067, 0.7128], ["N", "2i", 0.2652, 0.6832, 0.7344], ["N", "2i", 0.2831, 0.4278, 0.728], ["N", "2i", 0.4657, 0.7252, 0.3212], ["N", "2i", 0.4718, 0.4717, 0.3409], ["N", "2i", 0.4993, 0.2168, 0.3536], ["H", "2i", 0.0176, 0.3588, 0.7868], ["H", "2i", 0.017, 0.1964, 0.1598], ["H", "2i", 0.0898, 0.0306, 0.8627], ["H", "2i", 0.1186, 0.9503, 0.5966], ["H", "2i", 0.1754, 0.0243, 0.3986], ["H", "2i", 0.1757, 0.1645, 0.8955], ["H", "2i", 0.1955, 0.9216, 0.0935], ["H", "2i", 0.2658, 0.1347, 0.6388], ["H", "2i", 0.2863, 0.6127, 0.124], ["H", "2i", 0.322, 0.167, 0.0679], ["H", "2i", 0.2924, 0.8203, 0.9457], ["H", "2i", 0.3417, 0.7402, 0.3674], ["H", "2i", 0.3949, 0.9475, 0.9678], ["H", "2i", 0.3755, 0.2261, 0.3914], ["H", "2i", 0.4563, 0.3745, 0.0515], ["H", "2i", 0.4287, 0.8836, 0.6666], ["H", "2i", 0.4717, 0.1943, 0.6868]], "relaxed_in": "r²SCAN+rVV10", "starting_structure": "a measured one from the Crystallography Open Database"}, "ground_state": {"method": "r²SCAN+rVV10", "program": "dft", "energy_above_hull_meV_per_atom": 152, "band_gap_eV": 2.84, "magnetic_order": "none"}, "notes_on_the_results": {"notes": ["The gap with spin–orbit coupling is HSE06's, less the 0.03 eV that the coupling takes from the gap in r²SCAN on this structure.", "The remaining notes are on the crystal's structure and ground state.", "Its volume ends 5% smaller than in the measured structure from which it began. The calculation leaves out thermal and zero-point expansion."]}, "run_times": {"this_property": ["HSE06 single point with band energies (78 atoms, 18 k-points, bands at 6 k-points): 53 s on 32 vCPUs (AMD EPYC).", "r²SCAN single point, 2 runs (78 atoms): 19 s (18 k-points) and 33 s (64 k-points) on 16 vCPUs (AMD EPYC).", "r²SCAN single point with band energies, 3 runs (78 atoms, 18 k-points): from 15 s (bands at 15 k-points) to 31 s (bands at 67 k-points) on 16 vCPUs, summing to 77 s.", "r²SCAN+SOC single point with band energies (78 atoms, 18 k-points, with a search for the band edges over many further k-points): 38 s on 16 vCPUs (AMD EPYC).", "Together these used 73 vCPU-minutes.", "Of these, the runs added for a study of the band edges with spin–orbit coupling (methods run: r²SCAN, r²SCAN+SOC) used 45 vCPU-minutes.", "A calculation may also rest on runs that weren't added for it."]}}